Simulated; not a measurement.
{"material": "Hf0.5Zr0.5O2 with In on 3.12% of the cation sites and Ta on 3.12% of the cation sites, stress-free", "series": ["Hf0.5Zr0.5O2 with 1 X on cation sites and 1 Ta on cation sites, in a cell of 32 formula units, stress-free: the element X changes", "Fluorite oxides with 1 In on cation sites and 1 Ta on cation sites, in a cell of 32 formula units, stress-free: the host changes", "Hf0.5Zr0.5O2 with n In on cation sites and n Ta on cation sites, in a cell of 32 formula units, stress-free: the number n changes"], "method": "Plane-wave PAW DFT in our DFT code, with static nuclei, in a neutral periodic cell of 32 formula units, Hf15Zr15InTaO64. Structures were searched with the learned potential PET-MAD, which also proposed the steps, and relaxed on r²SCAN+rVV10's forces at the k-point (¼, ¼, ¼). Values in r²SCAN, PBEsol and LDA are each relaxed again in that functional, on its own lattice, and HSE06's are single points on the r²SCAN+rVV10 structures. Energies, gaps and charges are taken on four k-points that include Γ, after a search for lower electronic states, which also tries spin in the main method, and in the others if the gap is narrow. A gap is between the last filled and the first empty level there, a defect's included. The smooth cutoff is centred at 570 eV, or 510 eV in HSE06. The cell's edges are free and its angles held. The polar phase's long axis is a, its polar and spacer layers alternate along b, and its polar axis is c. Space groups are those of the pure oxides. The starting state was tested for a plateau by relaxing its atoms further, towards 0.001 eV/Å, and then its cell if they moved, and any fall of over 0.5 meV per formula unit was kept. The reversed states and any minimum on a route weren't tested so. The cations are in one fixed quasi-random arrangement. Coordinations are Hoppe's effective ones, with their weighted bond lengths. The dopants' and vacancies' sites aren't searched again in the reversed state, so it can differ in energy. Uniform reversal is a climbing elastic band on which the rows of anions along c are held in step, as is the ions' net shift along a and b. The atoms are otherwise free. A barrier is its top over the starting state. That top wasn't tested for a second unstable direction, so a lower way may lie beside it. The polarisation is half the charge that a reversal moves along c, by Berry phases. Those phases, and the images' and the reversed state's energies, are at (¼, ¼, ¼). The steepest slope is the field along c at which the band's own path would run downhill throughout. Nothing is relaxed in a field, so it only estimates the intrinsic coercive field. Real films switch by nuclei and moving walls, at lower fields. The free path holds no atoms, and its barrier depends on the cell's size. It was searched with PET-MAD, on which its way between the saddles rests. The other methods have only the saddle that is highest in the main one.", "known_errors": ["The checks against measurements give mean differences, for r²SCAN+rVV10 unless another method is named. Our marks were set beforehand. A value's is in brackets, and changes between compositions or stresses have to be within 50% of their size, with 80% going the right way.", "The polarisation by the tetragonal route, against spontaneous ones inferred from Y-doped HfO2 films: 12% off on 3 values (mark 20%). This met our marks.", "That polarisation, against √3 times the remanent one of (111) HfO2 films with Ce, Y or Zr: 2.1 times as large on 5 values (mark 20%); the changes are 46% off; 2 of 2 go the right way. This missed our marks. A remanent value counts only the part of a film that is polar and switches.", "The steepest slope of a uniform reversal's energy against its polarisation, on the route where it's least, against the coercive fields along c of (111) HfO2 films with Ce, Y or Zr: 7.7 times as large on 5 values (mark 50%). This missed our marks. Films switch by nuclei and moving walls.", "Barriers have no measured values. Other dopants weren't checked, nor the effects of vacancies or strain.", "VASP's r²SCAN+rVV10 differs by 4% on 22 barriers (of 74 meV per formula unit on average).", "In undoped crystals, on 24 barriers (of 106 meV per formula unit on average), the differences from the RPA are 5% for r²SCAN+rVV10, 7% for r²SCAN, 5% for PBEsol, 9% for LDA and 12% for HSE06.", "The free path is searched twice, the second time harder, and the lower sound one is kept. ", "Our DFT code warns that the Berry phases' mesh is coarse, but 2×2×4 k-points changed 15 polarisations by 0.3% at most.", "Another quasi-random arrangement of the dopants changed 48 uniform barriers by 11% on average, and 37 meV per formula unit at most."], "starting_state": {"r²SCAN+rVV10": {"a_b_c_A": [5.25, 5.037, 5.063], "volume_per_cation_site_A3": 33.47, "by_element": {"In": {"coordination": 6.6, "bond_A": 2.198, "bader_charge_e": 2.04}, "Hf": {"coordination": 6.8, "bond_A": 2.132, "bader_charge_e": 2.73}, "Zr": {"bond_A": 2.144, "bader_charge_e": 2.69}, "Ta": {"coordination": 6.6, "bond_A": 2.046, "bader_charge_e": 3.04}, "O": {"coordination": 3.4, "bond_A": 2.135, "bader_charge_e": -1.35}}, "mean_anion_shifts_from_fluorite_A": {"tetragonal_along_a": 0.355, "polar_along_c": 0.286, "antipolar_along_c": 0.285}}, "gap_eV": {"r²SCAN+rVV10": 4.2, "HSE06": 5.34}}, "uniform_reversal": {"by the tetragonal structure": {"motion": "The threefold oxygens go back through their fluorite sites, and the same layers end polar.", "barrier_meV_per_formula_unit": {"r²SCAN+rVV10": 61.4, "r²SCAN": 59.8, "PBEsol": 58.4, "LDA": 56.1, "HSE06": 57.9}, "polarisation_uC_per_cm2": {"r²SCAN+rVV10": 53.6, "r²SCAN": 51.6, "PBEsol": 54.2, "LDA": 56.5}, "steepest_slope_as_a_field_there_and_back_MV_per_cm": {"r²SCAN+rVV10": [14.3, 15.0], "r²SCAN": [14.4], "PBEsol": [14.4, 14.4], "LDA": [14.5, 14.5]}, "reversed_state's_energy_meV_per_formula_unit": {"r²SCAN+rVV10": -0.2, "r²SCAN": -0.2, "PBEsol": -0.3, "LDA": -0.2}, "r²SCAN+rVV10": {"tetragonal_minimum": "yes", "anions'_mean_travel_against_the_cations_A": 0.572, "effective_charge_of_an_anion_over_that_travel_e": -1.96, "images": {"charge_switched_uC_per_cm2": [0.0, 7.5, 14.8, 22.9, 34.2, 42.7, 56.0, 67.7, 74.5, 85.4, 93.2, 100.1, 107.3], "energy_meV_per_formula_unit": [0.0, 8.6, 28.3, 50.5, 61.2, 58.0, 53.8, 58.5, 61.4, 50.4, 28.1, 8.3, -0.2], "largest_force_left_eV_per_A": 0.04}}, "top": {"r²SCAN+rVV10": {"a_b_c_A": [5.225, 5.069, 5.072], "volume_per_cation_site_A3": 33.58, "by_element": {"In": {"coordination": 5.9, "bond_A": 2.173, "bader_charge_e": 2.03}, "Hf": {"coordination": 6.3, "bond_A": 2.123, "bader_charge_e": 2.73}, "Zr": {"coordination": 6.4, "bond_A": 2.138, "bader_charge_e": 2.7}, "Ta": {"coordination": 5.1, "bond_A": 1.974, "bader_charge_e": 3.02}, "O": {"coordination": 3.1, "bond_A": 2.125, "bader_charge_e": -1.35}}, "mean_anion_shifts_from_fluorite_A": {"tetragonal_along_a": 0.302, "polar_along_c": -0.103, "antipolar_along_c": -0.068}}, "gap_eV": {"r²SCAN+rVV10": 4.46, "HSE06": 5.61}}}, "with the layers changing roles": {"motion": "The spacer layers turn polar as the polar ones turn into spacers. Halfway is the Pbcn structure, or the tetragonal one where the antipolar shift vanishes.", "barrier_meV_per_formula_unit": {"r²SCAN+rVV10": 87.1, "r²SCAN": 59.4, "PBEsol": 86.3, "LDA": 132.3, "HSE06": 44.8}, "HSE06_along_the_band": {"about": "The r²SCAN+rVV10 top is image 8, where the start is 0. HSE06 was run on each inner image whose r²SCAN+rVV10 energy over the start is positive and exceeds 80% of HSE06's at that top, and its highest counts as its top. Its own path wasn't relaxed.", "energy_by_image_meV_per_formula_unit": {"2": 29.0, "3": 42.6, "4": 36.6, "5": 19.4, "6": 6.9, "7": 21.1, "8": 40.0, "9": 44.8, "10": 29.8}}, "another_way": "In r²SCAN+rVV10 this band keeps an antipolar shift halfway, as the Pbcn structure does. A second band to the same state, begun by the tetragonal structure, has a barrier of 61.7 meV per formula unit. So this route's other values aren't for the lowest way to that state.", "polarisation_uC_per_cm2": {"r²SCAN+rVV10": 53.6, "r²SCAN": 51.6, "PBEsol": 54.2, "LDA": 56.5}, "steepest_slope_as_a_field_there_and_back_MV_per_cm": {"r²SCAN+rVV10": [14.9, 15.3], "r²SCAN": [12.5, 12.0], "PBEsol": [14.7, 15.0], "LDA": [19.4, 19.4]}, "reversed_state's_energy_meV_per_formula_unit": {"r²SCAN+rVV10": -0.5, "r²SCAN": -0.4, "PBEsol": -0.5, "LDA": -0.6}, "antipolar_shift_near_halfway_A": {"r²SCAN+rVV10": 0.38, "r²SCAN": 0.39, "PBEsol": 0.39, "LDA": 0.35}, "r²SCAN+rVV10": {"anions'_mean_travel_against_the_cations_A": 0.572, "effective_charge_of_an_anion_over_that_travel_e": -1.96, "images": {"charge_switched_uC_per_cm2": [0.0, 10.5, 21.8, 32.6, 42.4, 48.8, 53.5, 58.0, 65.1, 74.3, 84.9, 96.6, 107.2], "energy_meV_per_formula_unit": [0.0, 14.7, 48.5, 75.9, 85.1, 80.5, 76.3, 81.4, 87.1, 78.0, 49.4, 14.1, -0.5], "largest_force_left_eV_per_A": 0.05}}, "top": {"r²SCAN+rVV10": {"a_b_c_A": [5.54, 5.012, 5.141], "volume_per_cation_site_A3": 35.68, "by_element": {"In": {"coordination": 5.9, "bond_A": 2.157, "bader_charge_e": 2.03}, "Hf": {"coordination": 5.7, "bond_A": 2.082, "bader_charge_e": 2.73}, "Zr": {"coordination": 5.8, "bond_A": 2.099, "bader_charge_e": 2.7}, "Ta": {"coordination": 5.7, "bond_A": 1.984, "bader_charge_e": 3.05}, "O": {"coordination": 2.9, "bond_A": 2.088, "bader_charge_e": -1.35}}, "mean_anion_shifts_from_fluorite_A": {"tetragonal_along_a": 0.49, "polar_along_c": -0.069, "antipolar_along_c": 0.312}}, "gap_eV": {"r²SCAN+rVV10": 4.65, "HSE06": 5.79}}}, "across the cation planes": {"motion": "The threefold oxygens go on through a plane of cations, by the Pbcm structure. That moves charge the opposite way to the other two routes.", "barrier_meV_per_formula_unit": {"r²SCAN+rVV10": 147.8, "r²SCAN": 161.2, "PBEsol": 150.8, "LDA": 146.6, "HSE06": 180.2}, "polarisation_uC_per_cm2": {"r²SCAN+rVV10": 67.6, "r²SCAN": 68.9, "PBEsol": 67.2, "LDA": 67.0}, "steepest_slope_as_a_field_there_and_back_MV_per_cm": {"r²SCAN+rVV10": [15.7, 15.7], "r²SCAN": [16.6, 16.7], "PBEsol": [16.3, 16.4], "LDA": [16.6, 16.8]}, "reversed_state's_energy_meV_per_formula_unit": {"r²SCAN+rVV10": 0.3, "r²SCAN": 0.3, "PBEsol": 0.2, "LDA": 0.1}, "r²SCAN+rVV10": {"anions'_mean_travel_against_the_cations_A": 0.694, "effective_charge_of_an_anion_over_that_travel_e": -2.03, "images": {"charge_switched_uC_per_cm2": [0.0, 8.3, 19.3, 33.5, 49.9, 67.8, 85.5, 101.7, 115.8, 126.8, 135.1], "energy_meV_per_formula_unit": [0.0, 9.2, 39.0, 85.4, 129.5, 147.7, 129.5, 85.5, 39.3, 9.4, 0.3], "largest_force_left_eV_per_A": 0.04}}, "top": {"r²SCAN+rVV10": {"a_b_c_A": [5.275, 4.988, 4.962], "volume_per_cation_site_A3": 32.64, "by_element": {"In": {"coordination": 5.9, "bond_A": 2.167, "bader_charge_e": 2.02}, "Hf": {"coordination": 6.2, "bond_A": 2.118, "bader_charge_e": 2.72}, "Zr": {"coordination": 6.1, "bond_A": 2.126, "bader_charge_e": 2.68}, "Ta": {"coordination": 5.8, "bond_A": 2.007, "bader_charge_e": 3.02}, "O": {"coordination": 3.1, "bond_A": 2.105, "bader_charge_e": -1.34}}, "mean_anion_shifts_from_fluorite_A": {"tetragonal_along_a": 0.37, "polar_along_c": 0.621, "antipolar_along_c": 0.62}}, "gap_eV": {"r²SCAN+rVV10": 4.3, "HSE06": 5.35}}}}, "easiest_uniform_route": {"r²SCAN+rVV10": "by the tetragonal structure or with the layers changing roles (within 2 meV)", "note": "r²SCAN+rVV10 counts the second band with the layers changing roles. The other methods have only the first bands."}, "lowest_free_path_found": {"search": "PET-MAD relaxed 14 paths, towards 3 reversed states. The one that was kept, by its r²SCAN+rVV10 top, began as the route by the tetragonal structure, taken as a moving front. It has 2 high summits in PET-MAD, of which r²SCAN+rVV10 refined 2. No path began from the second, lower band with the layers changing roles, which might have led to a lower one.", "barrier_meV_per_formula_unit": {"r²SCAN+rVV10": 56.7, "r²SCAN": 56.2, "PBEsol": 53.5, "LDA": 49.2}, "r²SCAN+rVV10": {"barrier_eV_per_cell": 1.81, "barrier_over_the_lowest_uniform_one": 0.92, "rows_of_oxygen_at_the_top": {"under a fifth of the way": 0, "on their way": 8, "over four fifths of the way": 0}}, "top": {"r²SCAN+rVV10": {"a_b_c_A": [5.217, 5.066, 5.071], "volume_per_cation_site_A3": 33.5, "by_element": {"In": {"coordination": 6.0, "bond_A": 2.175, "bader_charge_e": 2.03}, "Hf": {"coordination": 6.4, "bond_A": 2.126, "bader_charge_e": 2.74}, "Zr": {"coordination": 6.5, "bond_A": 2.145, "bader_charge_e": 2.7}, "Ta": {"coordination": 5.6, "bond_A": 1.999, "bader_charge_e": 3.03}, "O": {"coordination": 3.2, "bond_A": 2.131, "bader_charge_e": -1.35}}, "mean_anion_shifts_from_fluorite_A": {"tetragonal_along_a": 0.295, "polar_along_c": 0.09, "antipolar_along_c": 0.057}}, "gap_eV": {"r²SCAN+rVV10": 4.42, "HSE06": 5.58}}}, "changes": {"from": "Hf0.5Zr0.5O2, stress-free", "the barrier to uniform reversal by the tetragonal structure, in meV per formula unit": {"r²SCAN+rVV10": -0.8, "r²SCAN": -1.3, "PBEsol": -0.8, "LDA": -0.8, "HSE06": -1.5, "methods_agree_on_the_sign": "too close to tell"}, "the barrier to uniform reversal with the layers changing roles, in meV per formula unit": {"r²SCAN+rVV10": -11.2, "r²SCAN": -10.7, "PBEsol": -11.0, "LDA": -12.4, "HSE06": -9.5, "methods_agree_on_the_sign": "yes"}, "the barrier to uniform reversal across the cation planes, in meV per formula unit": {"r²SCAN+rVV10": -0.4, "r²SCAN": -0.6, "PBEsol": -1.6, "LDA": -1.7, "HSE06": -1.3, "methods_agree_on_the_sign": "too close to tell"}, "the barrier on the lowest free path found, in meV per formula unit": {"r²SCAN+rVV10": -0.1, "methods_agree_on_the_sign": "too close to tell", "note": "The two paths lead to different reversed states, by different routes, which the methods can rank differently."}, "the polarisation that reverses by the tetragonal structure, in μC/cm²": {"r²SCAN+rVV10": -0.2, "r²SCAN": -0.4, "PBEsol": -0.3, "LDA": -0.2, "methods_agree_on_the_sign": "too close to tell"}, "the polarisation that reverses across the cation planes, in μC/cm²": {"r²SCAN+rVV10": 0.3, "r²SCAN": 0.4, "PBEsol": 0.2, "LDA": 0.3, "methods_agree_on_the_sign": "too close to tell"}}, "r²SCAN+rVV10_structure_at_the_top_by_the_tetragonal_structure": {"cell_A": [[10.45, 0.0, 0.0], [0.0, 10.137, 0.0], [0.0, 0.0, 10.144]], "fractional_positions": {"In": "0.9992 0.9980 0.0261", "Hf": "0.9927 0.0024 0.5248; 0.0044 0.2450 0.7786; 0.9908 0.5045 0.5286; 0.0055 0.7508 0.2735; 0.2413 0.2441 0.5297; 0.2397 0.7476 0.5260; 0.5084 0.2489 0.2784; 0.5042 0.2478 0.7767; 0.4985 0.5026 0.0223; 0.4994 0.5003 0.5265; 0.5086 0.7499 0.2730; 0.7554 0.0050 0.7768; 0.7433 0.2461 0.0256; 0.7461 0.2453 0.5271; 0.7444 0.7526 0.0215", "Zr": "0.9998 0.2440 0.2703; 0.9966 0.4984 0.0252; 0.0047 0.7490 0.7805; 0.2558 0.0031 0.2758; 0.2544 0.0019 0.7773; 0.2459 0.2485 0.0268; 0.2519 0.4987 0.7731; 0.2512 0.7484 0.0241; 0.4945 0.0047 0.0255; 0.4936 0.0026 0.5251; 0.5017 0.7472 0.7716; 0.7556 0.9984 0.2717; 0.7572 0.5016 0.2747; 0.7553 0.5031 0.7771; 0.7447 0.7496 0.5259", "Ta": "0.2565 0.5019 0.2797", "O": "0.1510 0.1223 0.1535; 0.1005 0.1262 0.4030; 0.1451 0.1155 0.6487; 0.1060 0.1201 0.8987; 0.0913 0.3618 0.1346; 0.1698 0.3727 0.3822; 0.0906 0.3621 0.6324; 0.1553 0.3652 0.8848; 0.1616 0.6114 0.1538; 0.1005 0.6184 0.3981; 0.1454 0.6161 0.6475; 0.1032 0.6195 0.9029; 0.1005 0.8555 0.1332; 0.1576 0.8682 0.3849; 0.0872 0.8596 0.6290; 0.1611 0.8591 0.8773; 0.3998 0.1419 0.1450; 0.3522 0.1383 0.3965; 0.3950 0.1343 0.6469; 0.3540 0.1298 0.8973; 0.3350 0.3992 0.1386; 0.4132 0.3973 0.3762; 0.3430 0.3849 0.6328; 0.4054 0.3794 0.8914; 0.4073 0.6411 0.1358; 0.3434 0.6358 0.3824; 0.3959 0.6348 0.6336; 0.3529 0.6281 0.8879; 0.3447 0.8927 0.1318; 0.4100 0.8868 0.3808; 0.3382 0.8862 0.6314; 0.4070 0.8823 0.8856; 0.6458 0.1213 0.1489; 0.6017 0.1188 0.3986; 0.6462 0.1192 0.6488; 0.6025 0.1211 0.8974; 0.5898 0.3677 0.1363; 0.6607 0.3632 0.3866; 0.5912 0.3635 0.6359; 0.6549 0.3681 0.8880; 0.6543 0.6215 0.1459; 0.5978 0.6180 0.3954; 0.6457 0.6173 0.6462; 0.6018 0.6211 0.8961; 0.5958 0.8691 0.1343; 0.6579 0.8624 0.3822; 0.5888 0.8641 0.6317; 0.6554 0.8678 0.8828; 0.8919 0.1268 0.1469; 0.8499 0.1279 0.3981; 0.8979 0.1350 0.6450; 0.8486 0.1417 0.8895; 0.8417 0.3784 0.1358; 0.9144 0.3838 0.3851; 0.8389 0.3889 0.6310; 0.9082 0.3882 0.8809; 0.9073 0.6199 0.1573; 0.8502 0.6270 0.4048; 0.8960 0.6329 0.6533; 0.8522 0.6312 0.9041; 0.8462 0.8694 0.1436; 0.9087 0.8826 0.3862; 0.8379 0.8919 0.6313; 0.9018 0.8862 0.8825"}}, "run_times": ["tighter r²SCAN+rVV10 relaxations of the phases in our DFT code, 15 runs (96 atoms): 53 to 219 s each on 8 vCPUs (AMD EPYC, Intel Xeon).", "one route's r²SCAN+rVV10 relaxations and elastic bands in our DFT code, with starts and steps from PET-MAD, 4 runs (96 atoms): 606 to 1,092 s each on 8 vCPUs (AMD EPYC, Intel Xeon).", "a search for paths with PET-MAD, and its r²SCAN+rVV10 saddles in our DFT code, 2 runs (96 atoms): 1,593 to 2,523 s each on 16 vCPUs (Intel Xeon).", "r²SCAN+rVV10 single points in our DFT code, with a search for lower electronic states and Bader charges (96 atoms): 2,604 s on 16 vCPUs (Intel Xeon).", "the phases, bands and saddle relaxed again in r²SCAN, in our DFT code, with steps from PET-MAD (96 atoms): 2,551 s on 8 vCPUs (Intel Xeon).", "tighter r²SCAN relaxations of the phases in our DFT code (96 atoms): 322 s on 8 vCPUs (Intel Xeon).", "r²SCAN single points in our DFT code, with a search for lower electronic states (96 atoms): 1,094 s on 16 vCPUs (Intel Xeon Platinum 8259CL).", "the phases, bands and saddle relaxed again in PBEsol, in our DFT code, with steps from PET-MAD (96 atoms): 1,223 s on 8 vCPUs (Intel Xeon).", "tighter PBEsol relaxations of the phases in our DFT code (96 atoms): 462 s on 8 vCPUs (Intel Xeon).", "PBEsol single points in our DFT code, with a search for lower electronic states (96 atoms): 165 s on 16 vCPUs (Intel Xeon 6975P-C).", "the phases, bands and saddle relaxed again in LDA, in our DFT code, with steps from PET-MAD (96 atoms): 2,104 s on 8 vCPUs (Intel Xeon).", "tighter LDA relaxations of the phases in our DFT code (96 atoms): 155 s on 8 vCPUs (AMD EPYC).", "LDA single points in our DFT code, with a search for lower electronic states (96 atoms): 520 s on 16 vCPUs (Intel Xeon).", "HSE06 single points in our DFT code, with a search for lower electronic states, 2 runs (96 atoms): 82 to 83 s each on one H100.", "r²SCAN+rVV10 single points in our DFT code, with a search for lower electronic states and Berry phases (96 atoms): 4,183 s on 16 vCPUs (Intel Xeon).", "r²SCAN single points in our DFT code, with a search for lower electronic states and Berry phases (96 atoms): 1,371 s on 16 vCPUs (Intel Xeon 6975P-C).", "PBEsol single points in our DFT code, with a search for lower electronic states and Berry phases (96 atoms): 594 s on 16 vCPUs (Intel Xeon 6975P-C).", "LDA single points in our DFT code, with a search for lower electronic states and Berry phases (96 atoms): 331 s on 16 vCPUs (Intel Xeon 6975P-C).", "r²SCAN+rVV10 single points in our DFT code, with a search for lower electronic states, 2 runs (96 atoms): 125 to 251 s each on 16 vCPUs (AMD EPYC).", "r²SCAN+rVV10 single points in our DFT code, with a search for lower electronic states (96 atoms): 160 s on 8 vCPUs (AMD EPYC)."]}